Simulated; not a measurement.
{"formula": "C13H14Co", "space_group": "Pc", "property": "band gap and magnetic moments under pressure", "method": {"name": "r²SCAN+rVV10, from cells of slightly less and more volume with the shape and atoms relaxed, at 0 K", "program": "dft", "known_error": "In our tests of r²SCAN on nine mostly stiff crystals without moments, the gap's dE/d ln V was on average 1.0 eV from the measured one and its dE/dP 7 meV per GPa, though a soft crystal's error per GPa can be many times that, and those tests say nothing of a magnet's slopes."}, "notes": ["Its molecules, chains or layers are only weakly bound to one another, so the modulus, and any slope per GPa, is rough.", "The remaining notes are on the crystal's structure and ground state.", "Without a U, the gap in r²SCAN+rVV10 of a compound with moments on an open d shell can be several times too narrow.", "r²SCAN+rVV10 can choose the wrong magnetic order, or give one to a crystal that really has none."], "caution": "Some of these results are doubtful; see the notes after them.", "values": {"gap_slope_with_pressure_meV_per_GPa": -14.0, "gap_slope_with_log_volume_eV": 0.18, "least_direct_gap_slope_with_log_volume_eV": 0.18, "log_moment_slope_with_log_volume": null, "hydrostatic_bulk_modulus_GPa": 12.9}, "structure": {"cell": {"a": 6.131, "b": 7.153, "c": 11.11, "beta": 111.01}, "sites": [["Co", "2a", 0.0002, 0.1213, 0.0001], ["C", "2a", 0.0398, 0.3614, 0.8986], ["C", "2a", 0.0448, 0.1566, 0.456], ["C", "2a", 0.0901, 0.3951, 0.0331], ["C", "2a", 0.0921, 0.0563, 0.6612], ["C", "2a", 0.2665, 0.0709, 0.5072], ["C", "2a", 0.29, 0.0055, 0.1307], ["C", "2a", 0.3198, 0.4524, 0.1311], ["C", "2a", 0.4157, 0.3186, 0.2463], ["C", "2a", 0.4869, 0.125, 0.2132], ["C", "2a", 0.7077, 0.2962, 0.944], ["C", "2a", 0.8099, 0.2905, 0.8456], ["C", "2a", 0.8773, 0.3665, 0.0577], ["C", "2a", 0.938, 0.1499, 0.5522], ["H", "2a", 0.0603, 0.0254, 0.7487], ["H", "2a", 0.1629, 0.3728, 0.8496], ["H", "2a", 0.286, 0.3023, 0.2924], ["H", "2a", 0.2998, 0.4087, 0.6677], ["H", "2a", 0.3891, 0.0499, 0.4587], ["H", "2a", 0.4477, 0.4681, 0.0838], ["H", "2a", 0.5685, 0.3838, 0.3183], ["H", "2a", 0.5792, 0.0518, 0.3039], ["H", "2a", 0.5316, 0.2541, 0.9315], ["H", "2a", 0.6141, 0.1408, 0.1653], ["H", "2a", 0.7215, 0.2449, 0.7473], ["H", "2a", 0.7701, 0.2093, 0.5418], ["H", "2a", 0.8584, 0.3856, 0.1501], ["H", "2a", 0.9694, 0.2229, 0.3628]], "relaxed_in": "r²SCAN+rVV10", "starting_structure": "a measured one from the Crystallography Open Database"}, "ground_state": {"method": "r²SCAN+rVV10", "program": "dft", "energy_above_hull_meV_per_atom": 168, "band_gap_eV": 0.85, "magnetic_order": "antiferromagnetic"}, "notes_on_the_results": {"notes": ["With 2% less and more volume (steps of 0.02 in ln V), and the shape and atoms relaxed, in the same magnetic order, the pressure changes by +0.28 and −0.23 GPa, which is a bulk modulus of 12.9 GPa. Each 1% of volume changes a by 0.40%, b by 0.29% and c by 0.38%, and the angles too.", "The r²SCAN+rVV10 gap changes by −4 meV when squeezed and by +3 meV when stretched, so dE/d ln V is 0.18 eV and dE/dP is −14.0 meV per GPa.", "The gap stays direct, so the least direct gap has nearly the same slope.", "The moments are too weak for a slope, at 0.048 μB per atom. From the squeezed cell to the stretched one, the integral of the spin density's size is 0.048, 0.048 and 0.048 μB per atom.", "A slope of under 1 eV in the volume is within the method's error, so even its sign is unsure.", "The remaining notes are on the crystal's structure and ground state.", "Its volume ends 6% smaller than in the measured structure from which it began. The calculation leaves out thermal and zero-point expansion."]}, "run_times": {"this_property": ["r²SCAN+rVV10 relaxation in a fixed cell, 9 runs (112 atoms, 45 k-points, spin-polarised): from 74 s (5 steps) to 5.5 min (10 steps) on 16 vCPUs, summing to 32 min.", "r²SCAN+rVV10 single point with band energies, 3 runs (112 atoms, 45 k-points, bands at 46 k-points, spin-polarised): 81 s to 3.1 min each on 16 vCPUs, summing to 6.9 min.", "Together these used 10 vCPU-hours."]}}